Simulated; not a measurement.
{"formula": "La4PdGe3", "space_group": "Pmm2", "property": "band gap", "method": {"name": "HSE06, without phonons or spin–orbit coupling", "program": "dft", "known_error": "In our tests HSE06 closed several narrow gaps, of up to 0.3 eV, and an optical one of 0.75 eV. A zero can also be false where the real crystal has a lower symmetry."}, "caution": "The crystal's structure or ground state is in some doubt; see the notes after the results.", "values": {"band_gap_eV": 0.0}, "structure": {"cell": {"a": 4.265, "b": 4.414, "c": 11.474}, "sites": [["La", "1a", 0, 0, 0], ["La", "1b", 0, 0.5, 0.4974], ["La", "1c", 0.5, 0, 0.7177], ["La", "1d", 0.5, 0.5, 0.2272], ["Pd", "1a", 0, 0, 0.2834], ["Ge", "1b", 0, 0.5, 0.7842], ["Ge", "1c", 0.5, 0, 0.4352], ["Ge", "1d", 0.5, 0.5, 0.9341]], "relaxed_in": "r²SCAN", "starting_structure": "a calculated one from the Alexandria database"}, "ground_state": {"method": "r²SCAN", "program": "dft", "energy_above_hull_meV_per_atom": 94, "band_gap_eV": 0.0, "magnetic_order": "ferromagnetic", "kind_of_order_is_decided_in_this_method": false}, "notes_on_the_results": {"notes": ["Neither spin has a gap at the Fermi level in HSE06.", "The remaining notes are on the crystal's structure and ground state.", "The magnetic order is undecided, since the lowest states are too close to rank with confidence. DFT often gives a metal weak moments that the real one lacks, so this one's may not be real."]}, "run_times": {"this_property": ["HSE06 single point with band energies (16 atoms, 63 k-points, bands at 18 k-points, spin-polarised): 4.3 min on 32 vCPUs (AMD EPYC)."]}}